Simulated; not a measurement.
{"formula": "Sr8Sb4OF2", "space_group": "I4/mmm", "property": "band gap under pressure", "method": {"name": "r²SCAN+rVV10, from cells of slightly less and more volume with the shape and atoms relaxed, at 0 K", "program": "dft", "known_error": "In our tests of r²SCAN on nine mostly stiff crystals without moments, the gap's dE/d ln V was on average 1.0 eV from the measured one and its dE/dP 7 meV per GPa, though a soft crystal's error per GPa can be many times that."}, "notes": ["The slopes leave out spin–orbit coupling, which can change them.", "The remaining notes are on the crystal's structure and ground state.", "The gap in r²SCAN+rVV10 is typically 20 to 30% too narrow, by our tests.", "With spin–orbit coupling a gap in r²SCAN+rVV10 is usually too narrow, so it needn't be nearer the real one than the gap without."], "structure": {"cell": {"a": 4.909, "c": 35.729}, "sites": [["Sr", "4c", 0, 0.5, 0], ["Sr", "4d", 0, 0.5, 0.25], ["Sr", "4e", 0, 0, 0.0828], ["Sr", "4e", 0, 0, 0.3407], ["Sb", "4e", 0, 0, 0.1781], ["Sb", "4e", 0, 0, 0.4333], ["O", "2a", 0, 0, 0], ["F", "4e", 0, 0, 0.2715]], "relaxed_in": "r²SCAN+rVV10", "starting_structure": "a calculated one, made by putting other elements into a structure from the Materials Project or the Crystallography Open Database and relaxing it with the learned potential PET-OMat"}, "values": {"gap_slope_with_pressure_meV_per_GPa": -34.6, "gap_slope_with_log_volume_eV": 1.61, "least_direct_gap_slope_with_log_volume_eV": 1.61, "hydrostatic_bulk_modulus_GPa": 46.6}, "ground_state": {"method": "r²SCAN+rVV10", "program": "dft", "energy_above_hull_meV_per_atom": 17, "band_gap_eV": 1.31, "band_gap_with_spin_orbit_eV": 1.14, "magnetic_order": "none"}, "notes_on_the_results": {"notes": ["With 2% less and more volume (steps of 0.02 in ln V), and the shape and atoms relaxed, the pressure changes by +0.97 and −0.89 GPa, which is a bulk modulus of 46.6 GPa. Each 1% of volume changes a by 0.34% and c by 0.33%.", "The r²SCAN+rVV10 gap changes by −33 meV when squeezed and by +31 meV when stretched, so dE/d ln V is 1.61 eV and dE/dP is −34.6 meV per GPa.", "The gap stays direct, so the least direct gap has nearly the same slope."]}, "run_times": {"this_property": ["r²SCAN+rVV10 relaxation in a fixed cell, 5 runs (15 atoms, 128 k-points): from 9 s (1 step) to 21 s (4 steps) on 16 vCPUs (AMD EPYC), summing to 74 s.", "r²SCAN+rVV10 single point with band energies, 3 runs (15 atoms, 25 k-points, bands at 24 k-points): 7 to 9 s each on 16 vCPUs (AMD EPYC), summing to 23 s.", "Together these used 26 vCPU-minutes."]}}